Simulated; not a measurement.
{"material": "amorphous Ga₀.₈Sn₀.₂O₁.₆ on GaN", "family": "amorphous insulators on GaN and silicon carbide", "design": {"channel": "GaN", "host": "Ga", "guest": "Sn", "share": 0.2, "nitrogen": 0}, "what": "one periodic stack of amorphous Ga₀.₈Sn₀.₂O₁.₆ and GaN(0001), with two interfaces", "formula": "Ga160Sn10H18N120O89", "method": "Quenched from the melt with the learned potential PET-MAD, and partly relaxed in r²SCAN with the channel's inner planes held. The barriers use this stack's line-up, HSE06 edges for the channel, and dielectric-dependent PBE0 edges for the vibrating glass. The channel is two mirrored halves, whose backs are capped with hydrogen and face each other across a gap.", "check_against_measurements": {"summary": "Barriers for holes were compared with 18 photoemission values from three groups, mostly of simple oxides on GaN. A change of insulator within one group's values was 0.63 eV off, against 1.03 eV for predicting no change, but among the metal oxides alone it was hardly better than predicting no change. Barriers for electrons failed the same check (1.6 eV off, no better than no change), and oxynitrides, the interface's own dipole and the other properties are unchecked.", "properties": {"barrier for holes": {"bar": "missed, with an error in a change of 0.63 eV, where 0.5 was allowed and predicting no change gives 1.03", "least_change_taken_as_resolved": "0.65 eV"}}, "failed": {"barrier for electrons": "an error in a change of 1.63 eV, against a bar of 0.50 and 1.60 for predicting no change"}}, "known_limit": "Against 12 measured cases on GaN and SiC, ten of this method's conduction edges were within about 0.8 eV, as often high as low. MgO's was about 3 eV too low, and that of an oxide of Al and Ti 1.5 eV too high. So a change in the barrier for electrons between insulators was no better than predicting none.", "caveats": ["By our own rule, a cell is partly crystallised if its cations' strongest Bragg peak is over half a perfect crystal's. Glassy ones have 0.15 to 0.4 of it, and some lie between.", "The hybrid's gaps of these glasses can miss those of real films by about 2 eV either way. Silica's is 9.9 eV against a measured 8.9 (Afanas'ev and Stesmans, 2000), and MgO's barriers on GaN are 2.3 eV for holes and 0.1 for electrons, against a measured 1.2 and 2.8 (Supardan and colleagues, 2019)."], "against_photoemission": "This very pair wasn't compared. In the check's Ga₂O₃ on GaN, the insulator's conduction edge over the channel's valence edge is 0.38 eV below one group's measured value, and the barrier for holes is within 0.1 eV of one group's measured value. This design may miss by another amount.", "quench_ps": 13.8, "partly_crystallised": false, "strongest_bragg_peak_of_the_cations": 0.198, "barriers_ev": {"electrons": -0.014, "holes": 1.013}, "r2scan_gap_at_one_k_point_ev": 2.048, "largest_force_left_ev_angstrom": 0.083, "structure_from_learned_potential": {"lattice_angstrom": [[9.567, 5.524, 0.0], [-9.567, 5.524, 0.0], [0.0, 0.0, 48.109]], "sites_fractional": [["Ga", 0.0051, 0.5024, 0.5823], ["Ga", 0.1693, 0.8331, 0.5827], ["Ga", 0.0009, 0.9964, 0.5836], ["Ga", 0.1694, 0.3308, 0.5806], ["Ga", 0.3351, 0.665, 0.5827], ["Ga", 0.3382, 0.1637, 0.5845], ["Ga", 0.5034, 0.4992, 0.5809], ["Ga", 0.664, 0.829, 0.5847], ["Ga", 0.5006, 0.9962, 0.5848], ["Ga", 0.6684, 0.3307, 0.5836], ["Ga", 0.8369, 0.6676, 0.5823], ["Ga", 0.8373, 0.166, 0.5838], ["N", 0.1699, 0.6672, 0.5693], ["N", 0.3365, 0.9983, 0.5698], ["N", 0.1699, 0.1621, 0.57], ["N", 0.3356, 0.4984, 0.569], ["N", 0.5012, 0.8315, 0.5698], ["N", 0.5029, 0.3312, 0.5699], ["N", 0.6692, 0.667, 0.5694], ["N", 0.8325, 0.9971, 0.5711], ["N", 0.6692, 0.1636, 0.5708], ["N", 0.8344, 0.4987, 0.57], ["N", 0.003, 0.8335, 0.5693], ["N", 0.0018, 0.3323, 0.5693], ["Ga", 0.1674, 0.667, 0.5291], ["Ga", 0.3341, 0.9998, 0.5296], ["Ga", 0.1673, 0.1651, 0.5294], ["Ga", 0.3337, 0.5002, 0.5287], ["Ga", 0.5005, 0.8336, 0.5296], ["Ga", 0.5001, 0.3323, 0.5293], ["Ga", 0.6673, 0.6676, 0.5291], ["Ga", 0.8329, 0.9994, 0.5299], ["Ga", 0.6667, 0.1658, 0.5299], ["Ga", 0.833, 0.4997, 0.5294], ["Ga", 0.0007, 0.8335, 0.5291], ["Ga", 0.9997, 0.3331, 0.529], ["N", 0.0, 0.5, 0.5159], ["N", 0.1667, 0.8333, 0.5159], ["N", 0.0, 0.0, 0.5159], ["N", 0.1667, 0.3333, 0.5159], ["N", 0.3333, 0.6667, 0.5159], ["N", 0.3333, 0.1667, 0.5159], ["N", 0.5, 0.5, 0.5159], ["N", 0.6667, 0.8333, 0.5159], ["N", 0.5, 0.0, 0.5159], ["N", 0.6667, 0.3333, 0.5159], ["N", 0.8333, 0.6667, 0.5159], ["N", 0.8333, 0.1667, 0.5159], ["Ga", 0.0, 0.5, 0.4752], ["Ga", 0.1667, 0.8333, 0.4752], ["Ga", 0.0, 0.0, 0.4752], ["Ga", 0.1667, 0.3333, 0.4752], ["Ga", 0.3333, 0.6667, 0.4752], ["Ga", 0.3333, 0.1667, 0.4752], ["Ga", 0.5, 0.5, 0.4752], ["Ga", 0.6667, 0.8333, 0.4752], ["Ga", 0.5, 0.0, 0.4752], ["Ga", 0.6667, 0.3333, 0.4752], ["Ga", 0.8333, 0.6667, 0.4752], ["Ga", 0.8333, 0.1667, 0.4752], ["N", 0.1667, 0.6667, 0.4619], ["N", 0.3333, 1.0, 0.4619], ["N", 0.1667, 0.1667, 0.4619], ["N", 0.3333, 0.5, 0.4619], ["N", 0.5, 0.8333, 0.4619], ["N", 0.5, 0.3333, 0.4619], ["N", 0.6667, 0.6667, 0.4619], ["N", 0.8333, 1.0, 0.4619], ["N", 0.6667, 0.1667, 0.4619], ["N", 0.8333, 0.5, 0.4619], ["N", 0.0, 0.8333, 0.4619], ["N", 1.0, 0.3333, 0.4619], ["Ga", 0.1667, 0.6667, 0.4213], ["Ga", 0.3333, 1.0, 0.4213], ["Ga", 0.1667, 0.1667, 0.4213], ["Ga", 0.3333, 0.5, 0.4213], ["Ga", 0.5, 0.8333, 0.4213], ["Ga", 0.5, 0.3333, 0.4213], ["Ga", 0.6667, 0.6667, 0.4213], ["Ga", 0.8333, 1.0, 0.4213], ["Ga", 0.6667, 0.1667, 0.4213], ["Ga", 0.8333, 0.5, 0.4213], ["Ga", 0.0, 0.8333, 0.4213], ["Ga", 1.0, 0.3333, 0.4213], ["N", 0.0, 0.5, 0.4079], ["N", 0.1667, 0.8333, 0.4079], ["N", 0.0, 0.0, 0.4079], ["N", 0.1667, 0.3333, 0.4079], ["N", 0.3333, 0.6667, 0.4079], ["N", 0.3333, 0.1667, 0.4079], ["N", 0.5, 0.5, 0.4079], ["N", 0.6667, 0.8333, 0.4079], ["N", 0.5, 0.0, 0.4079], ["N", 0.6667, 0.3333, 0.4079], ["N", 0.8333, 0.6667, 0.4079], ["N", 0.8333, 0.1667, 0.4079], ["Ga", 0.0, 0.5, 0.3673], ["Ga", 0.1667, 0.8333, 0.3673], ["Ga", 0.0, 0.0, 0.3673], ["Ga", 0.1667, 0.3333, 0.3673], ["Ga", 0.3333, 0.6667, 0.3673], ["Ga", 0.3333, 0.1667, 0.3673], ["Ga", 0.5, 0.5, 0.3673], ["Ga", 0.6667, 0.8333, 0.3673], ["Ga", 0.5, 0.0, 0.3673], ["Ga", 0.6667, 0.3333, 0.3673], ["Ga", 0.8333, 0.6667, 0.3673], ["Ga", 0.8333, 0.1667, 0.3673], ["N", 0.1667, 0.6667, 0.354], ["N", 0.3333, 1.0, 0.354], ["N", 0.1667, 0.1667, 0.354], ["N", 0.3333, 0.5, 0.354], ["N", 0.5, 0.8333, 0.354], ["N", 0.5, 0.3333, 0.354], ["N", 0.6667, 0.6667, 0.354], ["N", 0.8333, 1.0, 0.354], ["N", 0.6667, 0.1667, 0.354], ["N", 0.8333, 0.5, 0.354], ["N", 0.0, 0.8333, 0.354], ["N", 1.0, 0.3333, 0.354], ["H", 0.3333, 1.0, 0.3328], ["H", 0.1667, 0.1667, 0.3328], ["H", 0.3333, 0.5, 0.3328], ["H", 0.5, 0.8333, 0.3328], ["H", 0.6667, 0.6667, 0.3328], ["H", 0.6667, 0.1667, 0.3328], ["H", 0.8333, 0.5, 0.3328], ["H", 0.0, 0.8333, 0.3328], ["H", 1.0, 0.3333, 0.3328], ["Ga", 0.0035, 0.5018, 0.9996], ["Ga", 0.1677, 0.8347, 0.9999], ["Ga", 0.0041, 0.0011, 0.9993], ["Ga", 0.1678, 0.3341, 0.9993], ["Ga", 0.3293, 0.6684, 0.9982], ["Ga", 0.3346, 0.1647, 0.0015], ["Ga", 0.4969, 0.4992, 0.9983], ["Ga", 0.6677, 0.8327, 0.0009], ["Ga", 0.5018, 0.0003, 0.0013], ["Ga", 0.6714, 0.3341, 0.0023], ["Ga", 0.8317, 0.6651, 0.9995], ["Ga", 0.8367, 0.1654, 0.0002], ["N", 0.1655, 0.6681, 0.0136], ["N", 0.3352, 0.9995, 0.0145], ["N", 0.1689, 0.1687, 0.0133], ["N", 0.3329, 0.5028, 0.0121], ["N", 0.4987, 0.8301, 0.0132], ["N", 0.5019, 0.3346, 0.0133], ["N", 0.6645, 0.6632, 0.0128], ["N", 0.837, 0.9987, 0.0137], ["N", 0.6702, 0.1663, 0.0137], ["N", 0.8375, 0.5026, 0.0134], ["N", 0.9986, 0.8323, 0.0126], ["N", 0.001, 0.3341, 0.0132], ["Ga", 0.1668, 0.667, 0.0538], ["Ga", 0.3336, 0.9997, 0.0544], ["Ga", 0.1667, 0.1671, 0.0539], ["Ga", 0.3333, 0.5007, 0.0531], ["Ga", 0.4992, 0.8319, 0.0537], ["Ga", 0.5001, 0.334, 0.0539], ["Ga", 0.6661, 0.6658, 0.0535], ["Ga", 0.8343, 0.9998, 0.0539], ["Ga", 0.6674, 0.1662, 0.0543], ["Ga", 0.8348, 0.5012, 0.054], ["Ga", 0.0, 0.8333, 0.0535], ["Ga", 0.0002, 0.3337, 0.0537], ["N", 0.0, 0.5, 0.0673], ["N", 0.1667, 0.8333, 0.0673], ["N", 0.0, 0.0, 0.0673], ["N", 0.1667, 0.3333, 0.0673], ["N", 0.3333, 0.6667, 0.0673], ["N", 0.3333, 0.1667, 0.0673], ["N", 0.5, 0.5, 0.0673], ["N", 0.6667, 0.8333, 0.0673], ["N", 0.5, 0.0, 0.0673], ["N", 0.6667, 0.3333, 0.0673], ["N", 0.8333, 0.6667, 0.0673], ["N", 0.8333, 0.1667, 0.0673], ["Ga", 0.0, 0.5, 0.108], ["Ga", 0.1667, 0.8333, 0.108], ["Ga", 0.0, 0.0, 0.108], ["Ga", 0.1667, 0.3333, 0.108], ["Ga", 0.3333, 0.6667, 0.108], ["Ga", 0.3333, 0.1667, 0.108], ["Ga", 0.5, 0.5, 0.108], ["Ga", 0.6667, 0.8333, 0.108], ["Ga", 0.5, 0.0, 0.108], ["Ga", 0.6667, 0.3333, 0.108], ["Ga", 0.8333, 0.6667, 0.108], ["Ga", 0.8333, 0.1667, 0.108], ["N", 0.1667, 0.6667, 0.1213], ["N", 0.3333, 1.0, 0.1213], ["N", 0.1667, 0.1667, 0.1213], ["N", 0.3333, 0.5, 0.1213], ["N", 0.5, 0.8333, 0.1213], ["N", 0.5, 0.3333, 0.1213], ["N", 0.6667, 0.6667, 0.1213], ["N", 0.8333, 1.0, 0.1213], ["N", 0.6667, 0.1667, 0.1213], ["N", 0.8333, 0.5, 0.1213], ["N", 0.0, 0.8333, 0.1213], ["N", 1.0, 0.3333, 0.1213], ["Ga", 0.1667, 0.6667, 0.162], ["Ga", 0.3333, 1.0, 0.162], ["Ga", 0.1667, 0.1667, 0.162], ["Ga", 0.3333, 0.5, 0.162], ["Ga", 0.5, 0.8333, 0.162], ["Ga", 0.5, 0.3333, 0.162], ["Ga", 0.6667, 0.6667, 0.162], ["Ga", 0.8333, 1.0, 0.162], ["Ga", 0.6667, 0.1667, 0.162], ["Ga", 0.8333, 0.5, 0.162], ["Ga", 0.0, 0.8333, 0.162], ["Ga", 1.0, 0.3333, 0.162], ["N", 0.0, 0.5, 0.1753], ["N", 0.1667, 0.8333, 0.1753], ["N", 0.0, 0.0, 0.1753], ["N", 0.1667, 0.3333, 0.1753], ["N", 0.3333, 0.6667, 0.1753], ["N", 0.3333, 0.1667, 0.1753], ["N", 0.5, 0.5, 0.1753], ["N", 0.6667, 0.8333, 0.1753], ["N", 0.5, 0.0, 0.1753], ["N", 0.6667, 0.3333, 0.1753], ["N", 0.8333, 0.6667, 0.1753], ["N", 0.8333, 0.1667, 0.1753], ["Ga", 0.0, 0.5, 0.2159], ["Ga", 0.1667, 0.8333, 0.2159], ["Ga", 0.0, 0.0, 0.2159], ["Ga", 0.1667, 0.3333, 0.2159], ["Ga", 0.3333, 0.6667, 0.2159], ["Ga", 0.3333, 0.1667, 0.2159], ["Ga", 0.5, 0.5, 0.2159], ["Ga", 0.6667, 0.8333, 0.2159], ["Ga", 0.5, 0.0, 0.2159], ["Ga", 0.6667, 0.3333, 0.2159], ["Ga", 0.8333, 0.6667, 0.2159], ["Ga", 0.8333, 0.1667, 0.2159], ["N", 0.1667, 0.6667, 0.2292], ["N", 0.3333, 1.0, 0.2292], ["N", 0.1667, 0.1667, 0.2292], ["N", 0.3333, 0.5, 0.2292], ["N", 0.5, 0.8333, 0.2292], ["N", 0.5, 0.3333, 0.2292], ["N", 0.6667, 0.6667, 0.2292], ["N", 0.8333, 1.0, 0.2292], ["N", 0.6667, 0.1667, 0.2292], ["N", 0.8333, 0.5, 0.2292], ["N", 0.0, 0.8333, 0.2292], ["N", 1.0, 0.3333, 0.2292], ["H", 0.3333, 1.0, 0.2504], ["H", 0.1667, 0.1667, 0.2504], ["H", 0.3333, 0.5, 0.2504], ["H", 0.5, 0.8333, 0.2504], ["H", 0.6667, 0.6667, 0.2504], ["H", 0.6667, 0.1667, 0.2504], ["H", 0.8333, 0.5, 0.2504], ["H", 0.0, 0.8333, 0.2504], ["H", 1.0, 0.3333, 0.2504], ["O", 0.1143, 0.6099, 0.7725], ["Ga", 0.34, 0.8554, 0.9432], ["O", 0.3243, 0.8183, 0.6605], ["O", 0.3715, 0.388, 0.8772], ["O", 0.3335, 0.1918, 0.7813], ["Sn", 0.0032, 0.1568, 0.9366], ["Sn", 0.1367, 0.0441, 0.7751], ["O", 0.0076, 0.6744, 0.6625], ["Ga", 0.0671, 0.3662, 0.8411], ["O", 0.3764, 0.3445, 0.6625], ["O", 0.2932, 0.9624, 0.9172], ["Ga", 0.5567, 0.9322, 0.7106], ["Sn", 0.8289, 0.7885, 0.7978], ["Ga", 0.7709, 0.1686, 0.8042], ["O", 0.8943, 0.9003, 0.7644], ["O", 0.9973, 0.5026, 0.9605], ["O", 0.601, 0.6859, 0.9135], ["Ga", 0.8511, 0.347, 0.6357], ["Ga", 0.837, 0.613, 0.8866], ["Ga", 0.1263, 0.6482, 0.8523], ["O", 0.6155, 0.6554, 0.7138], ["Ga", 0.5182, 0.3036, 0.6456], ["Ga", 0.1064, 0.0561, 0.6897], ["O", 0.1743, 0.5407, 0.8256], ["O", 0.011, 0.4572, 0.8665], ["O", 0.9929, 0.707, 0.8652], ["O", 0.6806, 0.3469, 0.9635], ["O", 0.1715, 0.499, 0.6619], ["O", 0.1766, 0.3179, 0.6192], ["O", 0.6804, 0.3228, 0.6223], ["O", 0.9522, 0.224, 0.8166], ["Ga", 0.8971, 0.0822, 0.8454], ["O", 0.4717, 0.1427, 0.6687], ["O", 0.8208, 0.7895, 0.668], ["O", 0.8268, 0.1803, 0.8669], ["O", 0.5004, 0.4105, 0.8233], ["O", 0.8848, 0.6393, 0.793], ["O", 0.5079, 0.9888, 0.9633], ["O", 0.8428, 0.576, 0.7175], ["Ga", 0.5553, 0.8088, 0.8251], ["Ga", 0.326, 0.9569, 0.8794], ["Sn", 0.3247, 0.4785, 0.6421], ["Ga", 0.5112, 0.521, 0.8513], ["O", 0.1501, 0.9689, 0.6633], ["O", 0.0813, 0.5402, 0.7123], ["O", 0.8728, 0.195, 0.6232], ["O", 0.8394, 0.6999, 0.6198], ["Ga", 0.2215, 0.2009, 0.8777], ["O", 0.6268, 0.911, 0.6763], ["O", 0.5771, 0.1099, 0.7223], ["Ga", 0.3545, 0.335, 0.7005], ["Ga", 0.7538, 0.8495, 0.6969], ["O", 0.278, 0.763, 0.8759], ["O", 0.3072, 0.5532, 0.9127], ["Ga", 0.16, 0.4906, 0.9407], ["O", 0.9965, 0.0015, 0.6223], ["O", 0.4923, 0.0516, 0.8632], ["O", 0.377, 0.1577, 0.6215], ["O", 0.8151, 0.6474, 0.9604], ["Ga", 0.7601, 0.7633, 0.9385], ["O", 0.6289, 0.7993, 0.6227], ["O", 0.9063, 0.2298, 0.7196], ["O", 0.3234, 0.6446, 0.6209], ["Ga", 0.9912, 0.5486, 0.7414], ["O", 0.0388, 0.0187, 0.9609], ["O", 0.7137, 0.9965, 0.8233], ["Ga", 0.6624, 0.5285, 0.7282], ["Ga", 0.4287, 0.7346, 0.8875], ["O", 0.8382, 0.1406, 0.9624], ["O", 0.4181, 0.7808, 0.8011], ["O", 0.6768, 0.8344, 0.9626], ["O", 0.7737, 0.1221, 0.767], ["Ga", 0.0559, 0.8835, 0.8475], ["O", 0.4549, 0.6546, 0.8537], ["O", 0.5032, 0.4961, 0.6199], ["Ga", 0.4603, 0.1661, 0.7057], ["O", 0.6913, 0.6164, 0.8673], ["O", 0.8648, 0.767, 0.9081], ["O", 0.2743, 0.1459, 0.7102], ["O", 0.4761, 0.859, 0.9184], ["O", 0.6742, 0.487, 0.6631], ["O", 0.1529, 0.3366, 0.961], ["O", 0.152, 0.793, 0.8263], ["Ga", 0.8848, 0.3264, 0.8939], ["O", 0.0908, 0.2224, 0.8579], ["O", 0.1525, 0.8832, 0.7645], ["Sn", 0.4456, 0.4868, 0.9158], ["Ga", 0.644, 0.0605, 0.8776], ["Ga", 0.4975, 0.8338, 0.6454], ["Ga", 0.02, 0.1663, 0.6364], ["Ga", 0.747, 0.8072, 0.8826], ["O", 0.0887, 0.173, 0.757], ["O", 0.4083, 0.7665, 0.7189], ["O", 0.4794, 0.4654, 0.9602], ["O", 0.0049, 0.506, 0.6205], ["O", 0.6267, 0.8809, 0.8751], ["O", 0.0677, 0.2046, 0.6739], ["O", 0.2845, 0.4464, 0.709], ["Sn", 0.8954, 0.0611, 0.7433], ["Ga", 0.0982, 0.7483, 0.7906], ["O", 0.7198, 0.3004, 0.8086], ["O", 0.3263, 0.4898, 0.7762], ["O", 0.191, 0.8659, 0.9624], ["O", 0.5296, 0.3653, 0.9143], ["O", 0.1616, 0.8321, 0.6211], ["Sn", 0.0544, 0.3732, 0.6931], ["Ga", 0.2777, 0.6085, 0.7924], ["O", 0.211, 0.0294, 0.8656], ["O", 0.7007, 0.1561, 0.9122], ["O", 0.8429, 0.4738, 0.908], ["O", 0.165, 0.1487, 0.9155], ["Ga", 0.7525, 0.4439, 0.7869], ["Ga", 0.199, 0.0244, 0.9408], ["Ga", 0.7559, 0.225, 0.7388], ["O", 0.4798, 0.6376, 0.6653], ["O", 0.8243, 0.3987, 0.7548], ["Ga", 0.4335, 0.6314, 0.705], ["O", 0.0186, 0.3318, 0.9181], ["O", 0.8957, 0.9193, 0.8577], ["O", 0.6211, 0.4794, 0.7671], ["Ga", 0.9991, 0.8255, 0.6433], ["O", 0.3511, 0.1623, 0.963], ["O", 0.7083, 0.931, 0.7269], ["Ga", 0.8382, 0.4966, 0.946], ["Ga", 0.8528, 0.5365, 0.6798], ["Sn", 0.666, 0.9964, 0.9383], ["O", 0.6464, 0.7115, 0.8132], ["Sn", 0.6651, 0.6531, 0.6436], ["Ga", 0.1582, 0.6586, 0.6459], ["O", 0.8276, 0.9805, 0.9198], ["Ga", 0.5102, 0.3131, 0.9496], ["Sn", 0.4255, 0.3942, 0.7864], ["O", 0.287, 0.6681, 0.9604], ["O", 0.5213, 0.3539, 0.7153], ["Ga", 0.3318, 0.9851, 0.6438], ["O", 0.022, 0.9394, 0.8119], ["O", 0.9454, 0.974, 0.7096], ["O", 0.8715, 0.3735, 0.6735], ["O", 0.4867, 0.972, 0.6226]]}, "structure_after_r2scan": {"lattice_angstrom": [[9.567, 5.524, 0.0], [-9.567, 5.524, 0.0], [0.0, 0.0, 48.109]], "sites_fractional": [["Ga", 0.0034, 0.5041, 0.5825], ["Ga", 0.1672, 0.8352, 0.5829], ["Ga", 0.9989, 0.9985, 0.5838], ["Ga", 0.1678, 0.3323, 0.5807], ["Ga", 0.3334, 0.6666, 0.5827], ["Ga", 0.3365, 0.1652, 0.5843], ["Ga", 0.5014, 0.5004, 0.5812], ["Ga", 0.6621, 0.8305, 0.5847], ["Ga", 0.4984, 0.9973, 0.5848], ["Ga", 0.6663, 0.3321, 0.5836], ["Ga", 0.8349, 0.6694, 0.5825], ["Ga", 0.8355, 0.1681, 0.5838], ["N", 0.1684, 0.6692, 0.5695], ["N", 0.3348, 0.9998, 0.5698], ["N", 0.1683, 0.1639, 0.5701], ["N", 0.3341, 0.5, 0.5692], ["N", 0.4995, 0.8328, 0.5698], ["N", 0.5013, 0.3329, 0.5699], ["N", 0.6673, 0.6682, 0.5695], ["N", 0.8307, 0.9989, 0.5711], ["N", 0.6674, 0.165, 0.5709], ["N", 0.8328, 0.5004, 0.5701], ["N", 0.001, 0.8352, 0.5695], ["N", 0.0007, 0.3343, 0.5694], ["Ga", 0.1671, 0.6674, 0.5292], ["Ga", 0.3338, 0.0, 0.5296], ["Ga", 0.1672, 0.1655, 0.5295], ["Ga", 0.3336, 0.5005, 0.5288], ["Ga", 0.5003, 0.8338, 0.5296], ["Ga", 0.5001, 0.3327, 0.5294], ["Ga", 0.6671, 0.6676, 0.5292], ["Ga", 0.8326, 0.9996, 0.53], ["Ga", 0.6665, 0.1659, 0.5299], ["Ga", 0.8329, 0.5001, 0.5295], ["Ga", 0.0004, 0.8339, 0.5292], ["Ga", 0.9996, 0.3334, 0.529], ["N", 0.0, 0.5, 0.5159], ["N", 0.1667, 0.8333, 0.5159], ["N", 0.0, 0.0, 0.5159], ["N", 0.1667, 0.3333, 0.5159], ["N", 0.3333, 0.6667, 0.5159], ["N", 0.3333, 0.1667, 0.5159], ["N", 0.5, 0.5, 0.5159], ["N", 0.6667, 0.8333, 0.5159], ["N", 0.5, 0.0, 0.5159], ["N", 0.6667, 0.3333, 0.5159], ["N", 0.8333, 0.6667, 0.5159], ["N", 0.8333, 0.1667, 0.5159], ["Ga", 0.0, 0.5, 0.4752], ["Ga", 0.1667, 0.8333, 0.4752], ["Ga", 0.0, 0.0, 0.4752], ["Ga", 0.1667, 0.3333, 0.4752], ["Ga", 0.3333, 0.6667, 0.4752], ["Ga", 0.3333, 0.1667, 0.4752], ["Ga", 0.5, 0.5, 0.4752], ["Ga", 0.6667, 0.8333, 0.4752], ["Ga", 0.5, 0.0, 0.4752], ["Ga", 0.6667, 0.3333, 0.4752], ["Ga", 0.8333, 0.6667, 0.4752], ["Ga", 0.8333, 0.1667, 0.4752], ["N", 0.1667, 0.6667, 0.4619], ["N", 0.3333, 1.0, 0.4619], ["N", 0.1667, 0.1667, 0.4619], ["N", 0.3333, 0.5, 0.4619], ["N", 0.5, 0.8333, 0.4619], ["N", 0.5, 0.3333, 0.4619], ["N", 0.6667, 0.6667, 0.4619], ["N", 0.8333, 1.0, 0.4619], ["N", 0.6667, 0.1667, 0.4619], ["N", 0.8333, 0.5, 0.4619], ["N", 0.0, 0.8333, 0.4619], ["N", 1.0, 0.3333, 0.4619], ["Ga", 0.1667, 0.6667, 0.4213], ["Ga", 0.3333, 1.0, 0.4213], ["Ga", 0.1667, 0.1667, 0.4213], ["Ga", 0.3333, 0.5, 0.4213], ["Ga", 0.5, 0.8333, 0.4213], ["Ga", 0.5, 0.3333, 0.4213], ["Ga", 0.6667, 0.6667, 0.4213], ["Ga", 0.8333, 1.0, 0.4213], ["Ga", 0.6667, 0.1667, 0.4213], ["Ga", 0.8333, 0.5, 0.4213], ["Ga", 0.0, 0.8333, 0.4213], ["Ga", 1.0, 0.3333, 0.4213], ["N", 0.0, 0.5, 0.4079], ["N", 0.1667, 0.8333, 0.4079], ["N", 0.0, 0.0, 0.4079], ["N", 0.1667, 0.3333, 0.4079], ["N", 0.3333, 0.6667, 0.4079], ["N", 0.3333, 0.1667, 0.4079], ["N", 0.5, 0.5, 0.4079], ["N", 0.6667, 0.8333, 0.4079], ["N", 0.5, 0.0, 0.4079], ["N", 0.6667, 0.3333, 0.4079], ["N", 0.8333, 0.6667, 0.4079], ["N", 0.8333, 0.1667, 0.4079], ["Ga", 0.0, 0.5, 0.3673], ["Ga", 0.1667, 0.8333, 0.3673], ["Ga", 0.0, 0.0, 0.3673], ["Ga", 0.1667, 0.3333, 0.3673], ["Ga", 0.3333, 0.6667, 0.3673], ["Ga", 0.3333, 0.1667, 0.3673], ["Ga", 0.5, 0.5, 0.3673], ["Ga", 0.6667, 0.8333, 0.3673], ["Ga", 0.5, 0.0, 0.3673], ["Ga", 0.6667, 0.3333, 0.3673], ["Ga", 0.8333, 0.6667, 0.3673], ["Ga", 0.8333, 0.1667, 0.3673], ["N", 0.1667, 0.6667, 0.354], ["N", 0.3333, 1.0, 0.354], ["N", 0.1667, 0.1667, 0.354], ["N", 0.3333, 0.5, 0.354], ["N", 0.5, 0.8333, 0.354], ["N", 0.5, 0.3333, 0.354], ["N", 0.6667, 0.6667, 0.354], ["N", 0.8333, 1.0, 0.354], ["N", 0.6667, 0.1667, 0.354], ["N", 0.8333, 0.5, 0.354], ["N", 0.0, 0.8333, 0.354], ["N", 1.0, 0.3333, 0.354], ["H", 0.3333, 1.0, 0.3328], ["H", 0.1667, 0.1667, 0.3328], ["H", 0.3333, 0.5, 0.3328], ["H", 0.5, 0.8333, 0.3328], ["H", 0.6667, 0.6667, 0.3328], ["H", 0.6667, 0.1667, 0.3328], ["H", 0.8333, 0.5, 0.3328], ["H", 0.0, 0.8333, 0.3328], ["H", 1.0, 0.3333, 0.3328], ["Ga", 0.0017, 0.502, 1.0], ["Ga", 0.1657, 0.835, 0.9998], ["Ga", 0.0016, 0.0014, 0.9991], ["Ga", 0.1657, 0.3339, 0.9991], ["Ga", 0.3275, 0.6691, 0.998], ["Ga", 0.3326, 0.1648, 0.0015], ["Ga", 0.4945, 0.4991, 0.9986], ["Ga", 0.6664, 0.8339, 0.0008], ["Ga", 0.4998, 0.0003, 0.0015], ["Ga", 0.669, 0.3332, 0.0025], ["Ga", 0.8295, 0.6645, 0.0004], ["Ga", 0.8348, 0.1656, 0.0001], ["N", 0.1641, 0.6687, 0.0137], ["N", 0.3336, 0.9999, 0.0144], ["N", 0.167, 0.1686, 0.0132], ["N", 0.3307, 0.503, 0.012], ["N", 0.4974, 0.8305, 0.0131], ["N", 0.5001, 0.3347, 0.0133], ["N", 0.6626, 0.664, 0.0129], ["N", 0.8356, 0.9995, 0.0136], ["N", 0.6686, 0.166, 0.0138], ["N", 0.8353, 0.5016, 0.0137], ["N", 0.997, 0.8329, 0.0126], ["N", 0.9994, 0.3341, 0.0131], ["Ga", 0.1667, 0.6671, 0.0538], ["Ga", 0.3332, 0.9997, 0.0544], ["Ga", 0.1663, 0.1671, 0.0538], ["Ga", 0.3329, 0.5009, 0.0531], ["Ga", 0.499, 0.832, 0.0537], ["Ga", 0.4997, 0.3339, 0.054], ["Ga", 0.6658, 0.666, 0.0537], ["Ga", 0.8342, 1.0, 0.0539], ["Ga", 0.6672, 0.1662, 0.0543], ["Ga", 0.8346, 0.5009, 0.0542], ["Ga", 0.9999, 0.8337, 0.0535], ["Ga", 0.0, 0.3336, 0.0537], ["N", 0.0, 0.5, 0.0673], ["N", 0.1667, 0.8333, 0.0673], ["N", 0.0, 0.0, 0.0673], ["N", 0.1667, 0.3333, 0.0673], ["N", 0.3333, 0.6667, 0.0673], ["N", 0.3333, 0.1667, 0.0673], ["N", 0.5, 0.5, 0.0673], ["N", 0.6667, 0.8333, 0.0673], ["N", 0.5, 0.0, 0.0673], ["N", 0.6667, 0.3333, 0.0673], ["N", 0.8333, 0.6667, 0.0673], ["N", 0.8333, 0.1667, 0.0673], ["Ga", 0.0, 0.5, 0.108], ["Ga", 0.1667, 0.8333, 0.108], ["Ga", 0.0, 0.0, 0.108], ["Ga", 0.1667, 0.3333, 0.108], ["Ga", 0.3333, 0.6667, 0.108], ["Ga", 0.3333, 0.1667, 0.108], ["Ga", 0.5, 0.5, 0.108], ["Ga", 0.6667, 0.8333, 0.108], ["Ga", 0.5, 0.0, 0.108], ["Ga", 0.6667, 0.3333, 0.108], ["Ga", 0.8333, 0.6667, 0.108], ["Ga", 0.8333, 0.1667, 0.108], ["N", 0.1667, 0.6667, 0.1213], ["N", 0.3333, 1.0, 0.1213], ["N", 0.1667, 0.1667, 0.1213], ["N", 0.3333, 0.5, 0.1213], ["N", 0.5, 0.8333, 0.1213], ["N", 0.5, 0.3333, 0.1213], ["N", 0.6667, 0.6667, 0.1213], ["N", 0.8333, 1.0, 0.1213], ["N", 0.6667, 0.1667, 0.1213], ["N", 0.8333, 0.5, 0.1213], ["N", 0.0, 0.8333, 0.1213], ["N", 1.0, 0.3333, 0.1213], ["Ga", 0.1667, 0.6667, 0.162], ["Ga", 0.3333, 1.0, 0.162], ["Ga", 0.1667, 0.1667, 0.162], ["Ga", 0.3333, 0.5, 0.162], ["Ga", 0.5, 0.8333, 0.162], ["Ga", 0.5, 0.3333, 0.162], ["Ga", 0.6667, 0.6667, 0.162], ["Ga", 0.8333, 1.0, 0.162], ["Ga", 0.6667, 0.1667, 0.162], ["Ga", 0.8333, 0.5, 0.162], ["Ga", 0.0, 0.8333, 0.162], ["Ga", 1.0, 0.3333, 0.162], ["N", 0.0, 0.5, 0.1753], ["N", 0.1667, 0.8333, 0.1753], ["N", 0.0, 0.0, 0.1753], ["N", 0.1667, 0.3333, 0.1753], ["N", 0.3333, 0.6667, 0.1753], ["N", 0.3333, 0.1667, 0.1753], ["N", 0.5, 0.5, 0.1753], ["N", 0.6667, 0.8333, 0.1753], ["N", 0.5, 0.0, 0.1753], ["N", 0.6667, 0.3333, 0.1753], ["N", 0.8333, 0.6667, 0.1753], ["N", 0.8333, 0.1667, 0.1753], ["Ga", 0.0, 0.5, 0.2159], ["Ga", 0.1667, 0.8333, 0.2159], ["Ga", 0.0, 0.0, 0.2159], ["Ga", 0.1667, 0.3333, 0.2159], ["Ga", 0.3333, 0.6667, 0.2159], ["Ga", 0.3333, 0.1667, 0.2159], ["Ga", 0.5, 0.5, 0.2159], ["Ga", 0.6667, 0.8333, 0.2159], ["Ga", 0.5, 0.0, 0.2159], ["Ga", 0.6667, 0.3333, 0.2159], ["Ga", 0.8333, 0.6667, 0.2159], ["Ga", 0.8333, 0.1667, 0.2159], ["N", 0.1667, 0.6667, 0.2292], ["N", 0.3333, 1.0, 0.2292], ["N", 0.1667, 0.1667, 0.2292], ["N", 0.3333, 0.5, 0.2292], ["N", 0.5, 0.8333, 0.2292], ["N", 0.5, 0.3333, 0.2292], ["N", 0.6667, 0.6667, 0.2292], ["N", 0.8333, 1.0, 0.2292], ["N", 0.6667, 0.1667, 0.2292], ["N", 0.8333, 0.5, 0.2292], ["N", 0.0, 0.8333, 0.2292], ["N", 1.0, 0.3333, 0.2292], ["H", 0.3333, 1.0, 0.2504], ["H", 0.1667, 0.1667, 0.2504], ["H", 0.3333, 0.5, 0.2504], ["H", 0.5, 0.8333, 0.2504], ["H", 0.6667, 0.6667, 0.2504], ["H", 0.6667, 0.1667, 0.2504], ["H", 0.8333, 0.5, 0.2504], ["H", 0.0, 0.8333, 0.2504], ["H", 1.0, 0.3333, 0.2504], ["O", 0.1063, 0.62, 0.7735], ["Ga", 0.3353, 0.859, 0.9431], ["O", 0.3166, 0.82, 0.6604], ["O", 0.3678, 0.3882, 0.8773], ["O", 0.3166, 0.2014, 0.7841], ["Sn", 0.9958, 0.158, 0.936], ["Sn", 0.123, 0.0515, 0.7767], ["O", 0.0005, 0.6778, 0.6629], ["Ga", 0.0581, 0.3738, 0.8421], ["O", 0.3694, 0.347, 0.6628], ["O", 0.2904, 0.9693, 0.9174], ["Ga", 0.548, 0.9371, 0.7103], ["Sn", 0.8145, 0.7967, 0.7993], ["Ga", 0.7664, 0.176, 0.8046], ["O", 0.8777, 0.9054, 0.7657], ["O", 0.9934, 0.5034, 0.9609], ["O", 0.5883, 0.6842, 0.9149], ["Ga", 0.8463, 0.3508, 0.6359], ["Ga", 0.8293, 0.6196, 0.8885], ["Ga", 0.1133, 0.654, 0.8536], ["O", 0.6077, 0.6589, 0.7141], ["Ga", 0.5118, 0.3066, 0.6457], ["Ga", 0.0984, 0.0591, 0.6904], ["O", 0.1614, 0.5493, 0.8268], ["O", 0.0001, 0.4623, 0.8676], ["O", 0.9861, 0.7161, 0.8677], ["O", 0.6749, 0.3424, 0.9637], ["O", 0.1643, 0.5016, 0.6623], ["O", 0.1725, 0.3214, 0.6194], ["O", 0.6756, 0.3256, 0.6224], ["O", 0.9483, 0.2352, 0.8169], ["Ga", 0.8925, 0.0899, 0.8456], ["O", 0.4641, 0.1453, 0.6688], ["O", 0.8133, 0.793, 0.6683], ["O", 0.8184, 0.1859, 0.867], ["O", 0.5063, 0.4242, 0.8235], ["O", 0.8691, 0.6463, 0.7935], ["O", 0.5034, 0.9891, 0.9634], ["O", 0.8339, 0.5785, 0.7178], ["Ga", 0.5522, 0.8199, 0.83], ["Ga", 0.319, 0.9619, 0.8795], ["Sn", 0.3188, 0.4816, 0.6425], ["Ga", 0.5111, 0.5294, 0.8524], ["O", 0.1426, 0.9733, 0.6637], ["O", 0.0726, 0.5416, 0.7136], ["O", 0.8705, 0.2005, 0.6232], ["O", 0.8348, 0.7042, 0.62], ["Ga", 0.2144, 0.2047, 0.8777], ["O", 0.6179, 0.9133, 0.6762], ["O", 0.5698, 0.1145, 0.7222], ["Ga", 0.3473, 0.3385, 0.7007], ["Ga", 0.7454, 0.8534, 0.6971], ["O", 0.2674, 0.7668, 0.8768], ["O", 0.296, 0.5507, 0.9128], ["Ga", 0.1519, 0.4906, 0.9412], ["O", 0.9913, 0.0057, 0.6224], ["O", 0.4845, 0.0542, 0.8629], ["O", 0.3721, 0.1608, 0.6216], ["O", 0.8043, 0.6382, 0.9615], ["Ga", 0.7378, 0.7405, 0.9405], ["O", 0.6235, 0.8004, 0.6226], ["O", 0.8955, 0.2336, 0.7197], ["O", 0.3203, 0.6468, 0.621], ["Ga", 0.9831, 0.5514, 0.7428], ["O", 0.0326, 0.021, 0.9604], ["O", 0.715, 0.0045, 0.823], ["Ga", 0.6542, 0.5319, 0.7286], ["Ga", 0.4103, 0.7278, 0.8885], ["O", 0.8328, 0.1406, 0.9622], ["O", 0.4147, 0.7918, 0.8056], ["O", 0.6783, 0.839, 0.9625], ["O", 0.7649, 0.1276, 0.7674], ["Ga", 0.0449, 0.889, 0.8488], ["O", 0.4379, 0.6484, 0.8558], ["O", 0.4988, 0.4978, 0.6202], ["Ga", 0.4523, 0.1698, 0.7058], ["O", 0.6874, 0.6273, 0.8693], ["O", 0.8549, 0.7711, 0.9109], ["O", 0.267, 0.1494, 0.7106], ["O", 0.4702, 0.8603, 0.9181], ["O", 0.6683, 0.4897, 0.6631], ["O", 0.148, 0.3372, 0.9608], ["O", 0.1354, 0.7971, 0.8273], ["Ga", 0.8744, 0.329, 0.8945], ["O", 0.0861, 0.2299, 0.858], ["O", 0.1377, 0.8909, 0.7659], ["Sn", 0.4357, 0.4846, 0.9159], ["Ga", 0.6359, 0.0646, 0.8777], ["Ga", 0.4898, 0.8341, 0.6453], ["Ga", 0.0166, 0.1707, 0.6368], ["Ga", 0.7468, 0.8241, 0.8855], ["O", 0.077, 0.1767, 0.7567], ["O", 0.3994, 0.7707, 0.7185], ["O", 0.479, 0.4687, 0.9603], ["O", 0.0004, 0.5102, 0.6207], ["O", 0.6163, 0.8823, 0.8727], ["O", 0.0611, 0.2089, 0.6744], ["O", 0.2776, 0.4502, 0.7094], ["Sn", 0.8832, 0.0646, 0.7434], ["Ga", 0.0818, 0.7532, 0.7915], ["O", 0.7128, 0.3061, 0.809], ["O", 0.3181, 0.5018, 0.7787], ["O", 0.186, 0.8674, 0.9624], ["O", 0.5265, 0.3693, 0.9146], ["O", 0.1563, 0.8373, 0.6213], ["Sn", 0.0465, 0.3773, 0.6937], ["Ga", 0.2738, 0.6234, 0.7954], ["O", 0.2046, 0.0348, 0.8657], ["O", 0.6897, 0.1595, 0.9124], ["O", 0.834, 0.4768, 0.9088], ["O", 0.159, 0.1527, 0.9154], ["Ga", 0.7388, 0.4493, 0.7879], ["Ga", 0.1932, 0.0274, 0.9409], ["Ga", 0.7469, 0.2311, 0.7395], ["O", 0.4733, 0.6403, 0.6654], ["O", 0.8135, 0.4043, 0.7557], ["Ga", 0.4262, 0.6356, 0.7053], ["O", 0.0096, 0.334, 0.9184], ["O", 0.8923, 0.9292, 0.8596], ["O", 0.6072, 0.4816, 0.7673], ["Ga", 0.9936, 0.8297, 0.6437], ["O", 0.3457, 0.1651, 0.9629], ["O", 0.6975, 0.934, 0.7268], ["Ga", 0.8322, 0.4927, 0.9467], ["Ga", 0.8456, 0.5401, 0.6803], ["Sn", 0.6604, 0.9993, 0.9381], ["O", 0.6363, 0.7169, 0.8167], ["Sn", 0.6597, 0.6561, 0.6438], ["Ga", 0.1501, 0.6607, 0.6467], ["O", 0.819, 0.9934, 0.9165], ["Ga", 0.5067, 0.3146, 0.9497], ["Sn", 0.416, 0.404, 0.7881], ["O", 0.2835, 0.67, 0.9603], ["O", 0.5153, 0.3579, 0.715], ["Ga", 0.3264, 0.988, 0.6438], ["O", 0.0085, 0.9479, 0.8132], ["O", 0.936, 0.9783, 0.7099], ["O", 0.8668, 0.3789, 0.6737], ["O", 0.4797, 0.9719, 0.6224]]}, "definitions": "The barrier for holes is the channel's valence edge less the insulator's, and that for electrons is the insulator's conduction edge less the channel's. By our own rule, the glass's valence edge passes over one filled level for every 20 anions, which in oxides usually puts it 0.2 to 0.7 eV under the highest, and with nitrogen can put it further. Its conduction edge passes over up to as many empty levels that are spread over fewer than ten atoms.", "run_times": ["r²SCAN and HSE06 on the channel's crystal (4 atoms): 11 s on 16 vCPUs (Intel Xeon).", "melt, quench and vibrations of the glass with PET-MAD, 6 runs (117 atoms): 2,495 to 3,438 s each on 4 vCPUs (AMD EPYC).", "r²SCAN relaxation of the glass in the DFT code, 6 runs (117 atoms): 201 to 480 s each on 16 vCPUs (AMD EPYC, Intel Xeon).", "levels of the glass in the DFT code, once with HSE06 and twice with dielectric-dependent PBE0, 6 runs (117 atoms): 393 to 730 s each on 16 vCPUs (AMD EPYC, Intel Xeon).", "melt and quench of the insulator on the channel with PET-MAD, 10 runs (307 atoms): 1,195 to 2,405 s each on 16 vCPUs (AMD EPYC, Intel Xeon).", "r²SCAN relaxation of the stack in the DFT code, 10 runs (397 atoms): 407 to 782 s each on 16 vCPUs (AMD EPYC, Intel Xeon)."]}